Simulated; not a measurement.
{"formula": "Ca3Mg9Rh2", "space_group": "Immm", "property": "orbital make-up of the electronic states", "method": {"name": "r²SCAN, with Löwdin's projections of the states", "program": "our DFT code", "known_error": "In our tests on 61 crystals, our DFT code and VASP agreed within 0.05 eV on a centre and 1 point on a share nine times in ten, but another choice of orbitals often changes a share by 10 to 60% of itself, and typically moves a centre by 0.1 eV, or by 0.3 for an early metal's d and 0.7 for a metal's p."}, "notes": ["Our DFT code projects the states on free atoms' orbitals, made orthogonal by Löwdin's method, and our own script averages over energy, so counts and shares are approximate.", "A shell's centre is the mean energy of the middle 80% of its filled states, over all its element's atoms, and its marks are the means around their 10% and 90% points. Its count includes its share of the bonds, so a formally empty shell has one too.", "Energies are from the Fermi level, and states are counted down to −12 eV. A shell may have gaps between its marks, so its centre is a mean and needn't be a level. Weight in a distant band can pull a mark far out, and the centre too.", "Densities of states are of both spins, and are converged to about 5%, except beside narrow peaks and in dips. Those at the Fermi level are averaged over about 0.1 eV, so beside a steep edge they take in its tail.", "The empty d shell of Ca is projected on for the shares, and not for the counts.", "The d shell of Ca is wide enough to take in part of the neighbours' states, so its weight at the Fermi level can be too high."], "caution": "Some of these results are doubtful; see the notes after them.", "structure": {"cell": {"a": 4.851, "b": 10.953, "c": 12.441}, "sites": [["Ca", "2a", 0, 0, 0], ["Ca", "4i", 0, 0, 0.3092], ["Mg", "2d", 0.5, 0, 0.5], ["Mg", "8l", 0, 0.2845, 0.1217], ["Mg", "8l", 0, 0.3554, 0.369], ["Rh", "4h", 0, 0.1594, 0.5]], "relaxed_in": "r²SCAN", "starting_structure": "a calculated one from the Alexandria database"}, "values": {"filled_shells": {"Rh 4d": {"electrons_per_atom": 9.0, "centre_eV": -1.96, "lower_mark_eV": -2.8, "upper_mark_eV": -1.0}}, "states_at_the_fermi_level_per_eV_per_atom": 0.53, "mean_states_per_eV_per_atom_in_ranges_from_the_fermi_level": {"−1.5 to 0 eV": 0.56, "−0.3 to 0 eV": 0.52, "0 to 0.3 eV": 0.51, "0 to 1.5 eV": 0.52}, "shares_at_the_fermi_level_percent": {"Ca 3d": 24, "Rh 4d": 12, "the rest": 64}, "states_at_the_fermi_level_per_eV_per_atom_of_its_element": {"Ca 3d": 0.6, "Rh 4d": 0.43}}, "ground_state": {"method": "r²SCAN", "program": "our DFT code", "energy_above_hull_meV_per_atom": 114, "magnetic_order": "none"}, "notes_on_the_results": {"notes": ["Within 1.5 eV of the Fermi level the density of states, per eV and atom and averaged over about 0.1 eV, is highest (0.75) at the lower end of that range. Within 1.5 eV of the Fermi level it is lowest (0.39) at +1.30 eV.", "The rest of the states lies in shells that aren't named, such as most elements' outer s, or in no orbital, as between the atoms. At the Fermi level it is so large that the named shells are a poor description. Most metals' empty p shells aren't projected on, so their neighbours' counts and shares take in part of that weight."]}, "run_times": {"this_property": ["Our DFT code, r²SCAN single point with density of states, 2 runs (14 atoms, 8×8×8 k-mesh, 15×15×15 k-mesh for the density of states): 68 s to 1.7 min each on 16 vCPUs.", "Of these, the runs added for the analysis of the shells (methods run: r²SCAN) used 18 vCPU-minutes.", "Of these, the runs added for the analysis of the Fermi level (methods run: r²SCAN) used 27 vCPU-minutes.", "A calculation may also rest on runs that weren't added for it."]}}